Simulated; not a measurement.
{"formula": "Cs3Ca2F7", "space_group": "I4/mmm", "property": "spin–orbit splittings at the band edges", "method": {"name": "r²SCAN with spin–orbit coupling", "program": "dft", "known_error": "In our tests on 11 semiconductors with no atom heavier than tellurium, r²SCAN's split-off energies were typically 5% under the measured ones (in Carrier and Wei, arXiv:cond-mat/0403409), while its gaps are usually too narrow, and its spin splittings have had only one test against measurement (Sakano et al., arXiv:1205.3005)."}, "notes": ["The bands, and so the gap, were made self-consistent with spin–orbit coupling, with no atom moved.", "The crystal has an inversion, which with time reversal keeps every level twofold, so no band's spins are split.", "Coordinates of k are in the reciprocal axes of the conventional cell.", "The remaining notes are on the crystal's structure and ground state.", "The gap of a halide in r²SCAN is typically 25 to 35% too narrow, by our tests."], "structure": {"cell": {"a": 4.504, "c": 23.889}, "sites": [["Cs", "2a", 0, 0, 0], ["Cs", "4e", 0, 0, 0.1871], ["Ca", "4e", 0, 0, 0.4049], ["F", "2b", 0, 0, 0.5], ["F", "4e", 0, 0, 0.3112], ["F", "8g", 0, 0.5, 0.0948]], "relaxed_in": "r²SCAN", "starting_structure": "a calculated one, made by putting other elements into a structure from the Materials Project or the Crystallography Open Database and relaxing it with the learned potential PET-OMat"}, "values": {"r²SCAN_gap_without_the_coupling_eV": 7.2, "r²SCAN_gap_with_the_coupling_eV": 7.19, "valence_top_at": "zone-boundary point k = (0.5, 0.5, 0)", "conduction_bottom_at": "Γ", "valence_spin_splitting_meV": 0, "valence_spin_splitting_coefficient_α_eV_Å": 0, "conduction_spin_splitting_meV": 0, "conduction_spin_splitting_coefficient_α_eV_Å": 0}, "ground_state": {"method": "r²SCAN", "program": "dft", "energy_above_hull_meV_per_atom": 0, "magnetic_order": "none"}, "notes_on_the_results": {"notes": ["Without the coupling, neither edge is a threefold level that lies clear of the other bands, so no split-off energy is given."]}, "run_times": {"this_property": ["r²SCAN+SOC single point with band energies (12 atoms, 49 k-points, with a search for the band edges over many further k-points): 7 s on 16 vCPUs (AMD EPYC)."]}}